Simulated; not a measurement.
{"formula": "TmBi2O4I", "space_group": "P4/mmm", "property": "band gap", "method": {"name": "HSE06, without phonons or spin–orbit coupling, but for the values that name the coupling", "program": "Our DFT code (and our DFT code for the ground state's spin–orbit coupling)", "known_error": "In our tests on 56 compounds of Tl, Pb or Bi, HSE06 without spin–orbit coupling missed the measured gap by 0.5 eV on average, and was usually too wide."}, "notes": ["Real 4f levels can lie within the gap, and absorb light below it.", "In our tests on 16 gaps under 4 eV, HSE06 with the coupling was 0.2 eV narrower than measured on average, and it can be 1 eV narrower in an ionic crystal.", "The remaining notes are on the crystal's structure and ground state.", "Tm is calculated as trivalent, with its 4f electrons held in the core, so their moment and levels are left out. Its PAW file is pslibrary's, regenerated with an added f projector that was set by agreement with VASP."], "structure": {"cell": {"a": 3.879, "c": 9.663}, "sites": [["Tm", "1a", 0, 0, 0], ["Bi", "2h", 0.5, 0.5, 0.2527], ["O", "4i", 0, 0.5, 0.1383], ["I", "1b", 0, 0, 0.5]], "relaxed_in": "r²SCAN", "starting_structure": "a measured one from the Crystallography Open Database"}, "values": {"band_gap_eV": 2.22, "gap_type": "indirect", "valence_top_at": "X", "conduction_bottom_at": "Γ", "least_direct_gap_eV": 2.74, "least_direct_gap_at": "Γ", "band_gap_with_spin_orbit_eV": 1.79, "least_direct_gap_with_spin_orbit_eV": 2.05}, "ground_state": {"method": "r²SCAN", "program": "Our DFT code, and our DFT code for spin–orbit coupling", "energy_above_hull_meV_per_atom": 0, "band_gap_eV": 1.8, "band_gap_with_spin_orbit_eV": 1.38, "magnetic_order_without_4f_moments": "none"}, "notes_on_the_results": {"notes": ["The gap with spin–orbit coupling is HSE06's, less the 0.43 eV that the coupling takes from the gap in r²SCAN on this structure. That is only an estimate. The least direct gap with it is estimated in the same way. HSE06 itself wasn't run with the coupling, which the build that ran it can't add with 4f electrons in the core.", "The remaining notes are on the crystal's structure and ground state.", "The earlier builds can't add it with PAW files that hold 4f electrons in the core. The two runs' gaps are 1.37 eV with the coupling and 1.80 eV without it, and the gap that is given adds that change to the ground state's own."]}, "run_times": {"this_property": ["Our DFT code, HSE06 single point with band energies (8 atoms, 72 k-points, bands at 3 k-points): 39 s on 16 vCPUs (AMD EPYC)."]}}